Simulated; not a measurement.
{"formula": "InGa7As8", "space_group": "F-43m", "property": "point defect", "of": {"defect": "interstitial As"}, "method": {"name": "r²SCAN supercell at one k-point, searched from several starting structures in PBEsol, corrected for its size, and set against HSE06's band edges", "program": "VASP 6.6.1, with our DFT code for the band edges and the permittivity, and pydefect 0.10.1 for the correction", "known_error": "This sort of defect wasn't checked systematically, but donors' levels deeper than 0.1 eV were 0.4 eV from measured ones on average, and anion vacancies' 0.6 eV; formation energies were 0.5 eV off for Schottky and Frenkel pairs, nearly all in halides, and a like calculation of neutral oxygen vacancies was 0.8 eV off."}, "caution": "Some of these results are doubtful; see the notes after them.", "values": {"host_band_gap_eV": 1.05, "stable_charges": [1, 0, -1], "transition_levels": [{"charges": "+1/0", "above_valence_band_eV": 0.75, "below_conduction_band_eV": 0.3}, {"charges": "0/-1", "above_valence_band_eV": 0.88, "below_conduction_band_eV": 0.17}], "formation_energy_with_fermi_level_at_valence_band_top_eV": {"+1": 2.55, "0": 3.31, "-1": 4.18}, "formation_energy_with_fermi_level_in_mid_gap_eV": 3.08, "growth_for_these_energies": {"favours_the_defect": "most", "chemical_potentials_from_elements_at_0_K_eV": {"As": 0.0}, "in_equilibrium_with": ["the phases into which the crystal would decompose, in its place", "elemental As"]}, "opposite_growth": {"chemical_potentials_from_elements_at_0_K_eV": {"As": -0.78}, "in_equilibrium_with": ["the phases into which the crystal would decompose, in its place", "elemental In", "solid GaAs from the Materials Project"], "adds_to_formation_energy_eV": 0.78}, "unpaired_electrons": {"+1": 0, "0": 1, "-1": 0}, "capture_of_a_carrier": {"charge_before": 0, "captures": "hole", "zero_phonon_line_eV": 0.75, "relaxation_energy_eV": 0.64, "mean_phonon_energy_meV": null, "huang_rhys_factor": null, "classical_barrier_to_nonradiative_capture_eV": null, "emission_peak_if_radiative_eV": null, "emission_width_at_300_K_eV": null}}, "structure": {"cell": {"a": 11.448}, "sites": [["In", "4a", 0, 0, 0], ["Ga", "4b", 0.5, 0.5, 0.5], ["Ga", "24g", 0.0001, 0.25, 0.25], ["As", "16e", 0.1298, 0.1298, 0.1298], ["As", "16e", 0.625, 0.625, 0.625]], "relaxed_in": "r²SCAN", "starting_structure": "an ordered model of a disordered alloy, made by putting other elements into a structure from the Materials Project or the Crystallography Open Database and relaxing it with the learned potential PET-OMat"}, "ground_state": {"method": "r²SCAN", "program": "our DFT code", "energy_above_hull_meV_per_atom": 14, "magnetic_order": "none"}, "notes_on_the_results": {"notes": ["Charges from +1 to −3 were calculated, in a supercell of 64 atoms whose images lie 11.4 Å apart. There, at one mean-value k-point, away from Γ, VASP relaxed 18 defect structures with PBEsol, and then, with r²SCAN, the best at each charge that the defect held. A relaxation stops, often at its first step in the second functional, once it is predicted to gain under 4 meV more in the first or 8 meV in the second, and that gain is counted. One that runs out of steps may have up to 50 meV left. The size correction (after Kumagai and Oba) uses a static permittivity of 14.1.", "Aligned by the mean electrostatic potential, HSE06's valence-band top lies 0.16 eV below r²SCAN's, and its conduction-band bottom 0.23 eV above r²SCAN's, whose gap is 0.66 eV with the supercell's settings. Unless it is said below, a deep level stays put while those edges move, so its depth changes by that edge's shift.", "At a charge of −1, it has 3 Ga at 2.32 to 2.59 Å and 1 As at 2.54 Å, and one As atom has moved 1.4 Å away from it. At a charge of 0, with one unpaired electron and 60% of the atoms' spin on two As, it has 3 Ga at 2.36 to 2.66 Å and 1 As at 2.43 Å, and one As atom has moved 1.3 Å away from it. At a charge of +1, it has 1 Ga at 2.30 Å and 2 As at 2.41 Å, and one Ga atom has moved 1.0 Å away from it.", "These energies put the crystal 14 meV per atom above its competing phases of other formulas, which is within the functional's error, so it is taken as level with them, which narrows the chemical potentials' range or fixes them.", "At a charge of 0 the defect can capture a hole from the valence-band top, which frees 0.75 eV. The atoms then rearrange, by 49.9 amu^½ Å in mass-weighted distance, and give 0.64 eV to phonons, so the emission peaks at 0.11 eV. An atom moves by 1.5 Å or more, so that distance is too long if a like site lies nearer. By the forces that set off that motion, the phonons' mean energy is 10 meV, and so the Huang–Rhys factor is 61. That makes the band 0.19 eV wide at half its height in the cold, and 0.43 eV at 300 K. The two states' parabolas cross 0.01 eV up, which is the classical barrier to capture without light. Any error in HSE06's gap passes into these energies. One pair of parabolas doesn't describe so long a move, so the phonons' energy, the Huang–Rhys factor and the barrier can't be trusted. By these energies so much of what the capture frees goes to phonons that it would hardly give light, so its peak and width are only for information. In our tests in GaN, this method's emission peaks were 0.15 to 0.9 eV too low.", "With the Fermi level at the valence-band top, the formation energy is 6.26 eV at a charge of −2 and 7.40 eV at −3. By these runs those charges are never stable, and in a larger cell the defect may not keep them.", "The level (0/−1) lies inside r²SCAN's own conduction band, and would leave the gap if it moved with that edge to HSE06's. The charge 0 is stable by only 0.06 eV, which is within this method's error, so it may not be stable at all. Each charge's spin was chosen in PBEsol, at a k-point that splits degenerate levels, so a higher one may be the true one. Only its likeliest places were calculated, so a lower one may have been missed. Only the nearest neighbours are listed, so longer bonds may be left out.", "The remaining notes are on the crystal's structure and ground state.", "At its size, the gap in r²SCAN is typically 20 to 40% too narrow, by our tests, and can be under half the real one."]}, "run_times": {"this_property": ["Our DFT code, r²SCAN single point (16 atoms, 3×3×3 k-mesh): 6 s on 4 vCPUs (AMD EPYC).", "Our DFT code, HSE06 single point (16 atoms, 4×4×4 k-mesh): 68 s on 16 vCPUs (AMD EPYC).", "Our DFT code, r²SCAN single point with band energies (16 atoms, 4×4×4 k-mesh, bands at 4 k-points): 10 s on 4 vCPUs (AMD EPYC).", "Our DFT code, r²SCAN DFPT Γ-point phonons, permittivity and Born charges with their ground state (16 atoms, 5×5×5 k-mesh, 5×5×5 k-mesh for the density and further k-points of its own for the field's response): 1.9 min on 16 vCPUs (AMD EPYC).", "pydefect, finite-size charge corrections, 22 runs: 2 to 3 s each on 4 vCPUs, summing to 59 s.", "Its runs, timed or not, include those on the perfect crystal, and any on an element, but not those behind its hull of competing phases."]}}